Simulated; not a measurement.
{"formula": "Au(NO2)(NO3)4", "space_group": "P2_1/c", "property": "spin–orbit splittings at the band edges", "method": {"name": "r²SCAN with spin–orbit coupling", "program": "dft", "known_error": "In our tests on 11 semiconductors with no atom heavier than tellurium, r²SCAN's split-off energies were typically 5% under the measured ones (in Carrier and Wei, arXiv:cond-mat/0403409), while its gaps are usually too narrow, and its spin splittings have had only one test against measurement (Sakano et al., arXiv:1205.3005)."}, "notes": ["The bands, and so the gap, were made self-consistent with spin–orbit coupling, with no atom moved.", "The crystal has an inversion, which with time reversal keeps every level twofold, so no band's spins are split.", "Coordinates of k are in the reciprocal axes of the conventional cell.", "The remaining notes are on the crystal's structure and ground state.", "In a crystal of molecules, the gap in r²SCAN+rVV10 was typically 35 to 45% narrower than by G₀W₀ in our tests."], "caution": "Some of these results are doubtful; see the notes after them.", "values": {"r²SCAN_gap_without_the_coupling_eV": 2.37, "r²SCAN_gap_with_the_coupling_eV": 2.36, "valence_top_at": "Γ", "conduction_bottom_at": "zone-boundary point k = (0, 0.5, 0.5)", "valence_spin_splitting_meV": 0, "valence_spin_splitting_coefficient_α_eV_Å": 0, "conduction_spin_splitting_meV": 0, "conduction_spin_splitting_coefficient_α_eV_Å": 0}, "structure": {"cell": {"a": 7.576, "b": 7.982, "c": 9.158, "beta": 118.59}, "sites": [["Au", "2a", 0, 0, 0], ["N", "2d", 0.5, 0, 0.5], ["N", "4e", 0.1372, 0.0707, 0.767], ["N", "4e", 0.3094, 0.744, 0.6426], ["O", "4e", 0.0233, 0.5447, 0.1967], ["O", "4e", 0.1758, 0.1124, 0.9223], ["O", "4e", 0.2269, 0.1562, 0.714], ["O", "4e", 0.2375, 0.6118, 0.689], ["O", "4e", 0.2477, 0.7317, 0.9946], ["O", "4e", 0.3879, 0.0983, 0.4862], ["O", "4e", 0.4333, 0.6726, 0.2562]], "relaxed_in": "r²SCAN+rVV10", "starting_structure": "a calculated one from the Open Quantum Materials Database"}, "ground_state": {"method": "r²SCAN+rVV10", "program": "dft", "energy_above_hull_meV_per_atom": 0, "magnetic_order": "none"}, "notes_on_the_results": {"notes": ["Without the coupling, the valence edge at Γ has three levels within 98 meV. With it, the second pair of levels there lies 46 meV lower than the first, and the third 126 meV lower. The closest fit to one threefold level has a split-off energy of 72 meV. That doesn't count as a value, since without the coupling another level lies only 109 meV beyond them, and may be among those pairs.", "Without the coupling, the conduction edge isn't a threefold level that lies clear of the other bands, so it gets no split-off energy."]}, "run_times": {"this_property": ["r²SCAN single point, 2 runs (40 atoms): 6 s (3×3×3 k-mesh) and 25 s (80 k-points) on 16 vCPUs.", "r²SCAN single point with band energies, 3 runs (40 atoms, 3×3×3 k-mesh): from 7 s (bands at 10 k-points) to 25 s (bands at 75 k-points) on 16 vCPUs (AMD EPYC), summing to 44 s.", "r²SCAN+SOC single point with band energies (40 atoms, 3×3×3 k-mesh, with a search for the band edges over many further k-points): 26 s on 16 vCPUs (Intel Xeon).", "Together these used 27 vCPU-minutes."]}}